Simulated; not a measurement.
{"formula": "K3TlMn2Br8", "space_group": "P-3m1", "property": "relaxed structure and formation energy", "method": {"name": "r²SCAN+U+rVV10 (U = 1.7 eV on Mn)", "program": "our DFT code", "known_error": "On oxides and halides with a U in our tests, it missed measured formation enthalpies by 0.03 eV per atom and volumes by 2% on average. Its competing phases and elements may have used any of our builds. Put on one zero, their energies agreed within 0.13 meV per atom in nine of ten, but about one magnetic run in fifty ended in another state."}, "notes": ["A learned potential took the relaxation's first steps, and DFT finished it. No distortion of lower symmetry was looked for, except any that an order of spins or orbitals brings, so the crystal may be unstable against one.", "The values with spin–orbit coupling rest on a further run, with no atom moved and the spins started along c. All the others leave it out. In our tests on six compounds, our DFT code and VASP differed by 0.01 eV per atom on average in the coupling's effect on the formation energy.", "The hull is built from a list of measured and predicted phases of these elements, in the same method. Most of those were relaxed by a learned potential and then loosely by DFT, which in a few left the potential's cell as it was.", "The energies of the metals with a U, and of O₂, F₂ and Cl₂, each have a shift that is fitted to measured formation enthalpies.", "A label such as K1 counts that element's sites, in the structure's order.", "The formation energy is relative to bcc K, hcp Tl, Mn's fitted energy and solid Br₂.", "Our list of phases has no other structure of this formula, so none was compared.", "In our tests on five chlorides and bromides, the gap in r²SCAN with a U was up to 1.5 eV too narrow.", "With spin–orbit coupling a gap in r²SCAN+U+rVV10 is usually too narrow, so it needn't be nearer the real one than the gap without.", "r²SCAN+U+rVV10 can choose the wrong magnetic order, or give one to a crystal that really has none."], "values": {"formation_energy_eV_per_atom": -1.415, "energy_above_hull_meV_per_atom": 126, "band_gap_eV": 3.92, "gap_is_direct": false, "least_direct_gap_eV": 3.96, "density_g_per_cm3": 3.44, "volume_Å3_per_atom": 36.88, "magnetic_order": "antiferromagnetic", "kind_of_order_is_decided_in_this_method": true, "net_moment_μB_per_formula_unit": 0.0, "formation_energy_with_spin_orbit_eV_per_atom": -1.401, "band_gap_with_spin_orbit_eV": 3.68, "dimensions_of_bonding": 3, "is_polar": false, "nearest_neighbours_Å": {"Mn–Br": 2.43, "K–Br": 3.09, "Tl–Br": 3.12}, "neighbours": {"K1": "6 Br at 3.54 Å", "K2": "4 Br (1 at 3.09 and 3 at 3.47 Å) [KBr₄, with angles of 68 and 140°]", "Tl": "6 Br at 3.12 Å [TlBr₆ octahedron, angles 82 to 98°]", "Mn": "4 Br (1 at 2.43 and 3 at 2.52 Å) [MnBr₄ tetrahedron, angles 101 to 117°]", "Br1": "1 Mn at 2.43 Å and 1 K at 3.09 Å", "Br2": "1 Mn at 2.52 Å, 1 Tl at 3.12 Å and 2 K at 3.47 and 3.54 Å"}, "shortest_distances_of_other_pairs_Å": {"K–Mn": 3.8}, "lowest_mixture_of_other_formulas": [{"formula": "KMnBr3", "space_group": "Pnma", "share_of_atoms": 0.595, "formation_energy_eV_per_atom": -1.572, "structure_is_from": "the Materials Project"}, {"formula": "K4MnBr6", "space_group": "R-3c", "share_of_atoms": 0.262, "formation_energy_eV_per_atom": -1.795, "structure_is_from": "the Materials Project"}, {"formula": "TlBr", "space_group": "Pm-3m", "share_of_atoms": 0.143, "formation_energy_eV_per_atom": -0.954, "structure_is_from": "the Materials Project"}], "energy_above_that_mixture_meV_per_atom": 126}, "structure": {"cell": {"a": 8, "c": 9.314}, "sites": [["K", "1a", 0, 0, 0], ["K", "2d", "1/3", "2/3", 0.433], ["Tl", "1b", 0, 0, 0.5], ["Mn", "2d", "1/3", "2/3", 0.8407], ["Br", "2d", "1/3", "2/3", 0.1011], ["Br", "6i", 0.1714, 0.8286, 0.7175]], "relaxed_in": "r²SCAN+U+rVV10 (U = 1.7 eV on Mn)", "before_relaxation": {"source": "a calculated one from the Alexandria database", "space_group": "P-3m1", "cell": {"a": 8.288, "c": 9.35}, "sites": [["K", "1a", 0, 0, 0], ["K", "2d", "1/3", "2/3", 0.4229], ["Tl", "1b", 0, 0, 0.5], ["Mn", "2d", "1/3", "2/3", 0.8289], ["Br", "2d", "1/3", "2/3", 0.0873], ["Br", "6i", 0.1751, 0.8249, 0.7122]]}}, "notes_on_the_results": {"notes": ["Through its 6 Br, Tl shares corners with 6 Mn. Through its 4 Br, Mn shares corners with 3 Tl. That count leaves out K.", "Occupations of the d shells' natural orbitals, out of 1 for each spin, with U = 1.7 eV on Mn: Mn, majority 1.00 × 2, 0.99 × 3 and minority 0.08 × 3, 0.03 × 2.", "The band gap is indirect, from K to M. At their nearest, the two edges' k-points lie 0.26 Å⁻¹ apart. The least direct gap lies at M."]}, "run_times": {"relaxation_and_ground_state": ["The learned potential PET-OMat, first guess at the structure, which DFT may not use (14 atoms): 8 s on 4 vCPUs (AMD EPYC).", "Our DFT code, r²SCAN+U+rVV10 single point, 5 runs (14 atoms, spin-polarised): from 6 s (18 k-points, light settings) to 25 s (18 k-points) on 4 vCPUs, summing to 94 s.", "Our DFT code, r²SCAN+U+rVV10 single point, 6 runs (28 atoms, spin-polarised, light settings): from 8 s (9 k-points) to 19 s (18 k-points) on 16 vCPUs (Intel Xeon), summing to 76 s.", "Our DFT code, r²SCAN+U+rVV10 relaxation, 3 runs (14 atoms, spin-polarised): from 15 s (18 k-points, 7 steps) to 20 s (100 k-points, 2 steps) on 16 vCPUs (Intel Xeon), summing to 53 s.", "Our DFT code, r²SCAN+U+rVV10 single point with band energies, 3 runs (14 atoms, spin-polarised): from 33 s (100 k-points, bands at 50 k-points) to 40 s (18 k-points, bands at 11 k-points) on 16 vCPUs (Intel Xeon), summing to 1.8 min.", "Our DFT code, r²SCAN+U+rVV10+SOC single point with band energies, 2 runs (14 atoms, 18 k-points): 16 s (with a search for the band edges over many further k-points) and 29 s (bands at 11 k-points) on 16 vCPUs (Intel Xeon).", "Together these used 82 vCPU-minutes."]}}